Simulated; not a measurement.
{"material": "GaN with Be on 16.7% of the cation sites and Si on 16.7% of the cation sites, stress-free", "wanted": "its permittivity, stiffness and piezoelectric constants", "series": ["GaN with 8 X on cation sites and 8 Si on cation sites, in a cell of 48 formula units, stress-free: the element X changes", "GaN with 8 Be on cation sites and 8 X on cation sites, in a cell of 48 formula units, stress-free: the element X changes", "GaN with n Be on cation sites and n Si on cation sites, in a cell of 48 formula units, stress-free: the number n changes"], "method": "Plane-wave PAW DFT in our DFT code, at 0 K, in a neutral periodic cell of 48 formula units, Ga32Be8Si8N48, with a smooth cutoff centred at 570 eV (510 in HSE06). Structures were searched with the learned potential PET-MAD, and relaxed on the forces of r²SCAN+rVV10. The cations are in one fixed quasi-random arrangement. The cell's a and c are relaxed, and it keeps its hexagonal shape. Values in r²SCAN, PBEsol, LDA and HSE06 are each relaxed again in that functional, on its own lattice. Gaps are between the last filled and the first empty level on four k-points that include Γ, after a search for lower electronic states. Optical permittivities and Born charges are by perturbation theory, on k-points that our DFT code refines. The ions' harmonic response, the stiffness and the Berry phases are by finite differences on a shifted 2×2×2 k-mesh, and in HSE06 on those four points.", "definitions": "Permittivities are relative and at fixed strain, stiffnesses are at fixed field, and piezoelectric constants are the proper ones. All are those of one domain, with no part from moving walls, hopping defects or a change of phase. Axis 3 is c, from a cation to the anion that it bonds along c, and the tensors are averaged about it. d33f = e33/C33 and e31f = e31 − e33·C13/C33 are a clamped film's, kt² = e33²/(e33² + ε₀·ε33·C33), and the sound speed is the longitudinal one at open circuit. The effective polar frequency is that at which one vibration with all the Born charges' strength would give the ions' part of the permittivity. The shifts are means along axis 3, for a field or a strain along it, and linearity is tested only there. Coordinations are Hoppe's effective ones.", "known_errors": ["Mean errors of r²SCAN+rVV10 against measurements at room temperature, with marks that were set beforehand: undoped wurtzites' stiffness, 5% on 15 values (mark 10%); undoped wurtzites' piezoelectric constants, 17% on 6 values (mark 20%); undoped wurtzites' static permittivity, 8% on 5 values (mark 15%); d33 in wurtzite alloys other than AlScN, 57% on 4 values (mark 30%), which misses; their gain in d33, 37% on 6 changes with doping (mark 50%); wurtzites' optical permittivity, 12% on 11 values (mark 10%) and 37% on 5 changes with doping (mark 50%), which misses.", "For GaN alone, the sizes were off by these amounts: static permittivity +0 to +1% (2 values); stiffness −2 to +5% (5 values); optical permittivity +1% (1 value).", "Most alloys' measured values are films' or resonators', and laboratories differ by up to about half, so that error may not all be the method's. Strained films, GaN's piezoelectric constants and hosts other than AlN, GaN and ZnO weren't checked against measurements.", "Against denser k-meshes, in three alloys, the semilocal permittivities, stiffnesses and e33 moved by 0.2% at most, and the shears' e by under 2%.", "In 8 polar cells VASP, along our DFT code's patterns of shifts, differed on average by 12.6% in the ions' part of ε33, 1.2% in e33 and 0.3% in C33.", "In 12 nitride alloys, the standard deviation between two or three quasi-random arrangements was 0 to 8% in e33, 1 to 12% in d33f and 0 to 5% in ε33."], "phases": {"wurtzite": {"static_permittivity_33": {"r²SCAN+rVV10": 10.83, "r²SCAN": 10.93, "PBEsol": 11.39, "LDA": 10.96, "HSE06": 10.68}, "static_permittivity_11": {"r²SCAN+rVV10": 9.94, "r²SCAN": 10.04, "PBEsol": 10.41, "LDA": 10.05, "HSE06": 9.82}, "optical_permittivity_33": {"r²SCAN+rVV10": 5.22, "r²SCAN": 5.2, "PBEsol": 5.67, "LDA": 5.52, "HSE06": 4.98}, "optical_permittivity_11": {"r²SCAN+rVV10": 5.05, "r²SCAN": 5.03, "PBEsol": 5.46, "LDA": 5.33, "HSE06": 4.83}, "e33_C_per_m2": {"r²SCAN+rVV10": 0.64, "r²SCAN": 0.56, "PBEsol": 0.66, "LDA": 0.73, "HSE06": 0.62}, "e31_C_per_m2": {"r²SCAN+rVV10": -0.27, "r²SCAN": -0.22, "PBEsol": -0.29, "LDA": -0.33, "HSE06": -0.23}, "e15_C_per_m2": {"r²SCAN+rVV10": -0.19, "r²SCAN": -0.15, "PBEsol": -0.2, "LDA": -0.23, "HSE06": -0.16}, "d33_pm_per_V": {"r²SCAN+rVV10": 2.0, "r²SCAN": 1.7, "PBEsol": 2.2, "LDA": 2.3, "HSE06": 1.9}, "d31_pm_per_V": {"r²SCAN+rVV10": -0.9, "r²SCAN": -0.8, "PBEsol": -1.0, "LDA": -1.1, "HSE06": -0.8}, "d15_pm_per_V": {"r²SCAN+rVV10": -1.7, "r²SCAN": -1.4, "PBEsol": -2.0, "LDA": -2.2, "HSE06": -1.5}, "d33f_pm_per_V": {"r²SCAN+rVV10": 1.54, "r²SCAN": 1.38, "PBEsol": 1.68, "LDA": 1.74, "HSE06": 1.51}, "e31f_C_per_m2": {"r²SCAN+rVV10": -0.41, "r²SCAN": -0.35, "PBEsol": -0.45, "LDA": -0.5, "HSE06": -0.37}, "thickness_coupling_kt2_percent": {"r²SCAN+rVV10": 1.0, "r²SCAN": 0.8, "PBEsol": 1.1, "LDA": 1.3, "HSE06": 1.0}, "C33_GPa": {"r²SCAN+rVV10": 415, "r²SCAN": 408, "PBEsol": 394, "LDA": 421, "HSE06": 408}, "C11_GPa": {"r²SCAN+rVV10": 371, "r²SCAN": 366, "PBEsol": 352, "LDA": 375, "HSE06": 367}, "C12_GPa": {"r²SCAN+rVV10": 124, "r²SCAN": 119, "PBEsol": 119, "LDA": 128, "HSE06": 120}, "C13_GPa": {"r²SCAN+rVV10": 96, "r²SCAN": 93, "PBEsol": 92, "LDA": 99, "HSE06": 95}, "C44_GPa": {"r²SCAN+rVV10": 108, "r²SCAN": 108, "PBEsol": 101, "LDA": 106, "HSE06": 110}, "sound_speed_along_c_km_per_s": {"r²SCAN+rVV10": 8.84, "r²SCAN": 8.79, "PBEsol": 8.64, "LDA": 8.82, "HSE06": 8.78}, "gap_eV": {"r²SCAN+rVV10": 2.69, "r²SCAN": 2.69, "PBEsol": 2.17, "LDA": 2.39, "HSE06": 3.58}, "lattice_constants_A": {"r²SCAN+rVV10": [3.084, 5.013], "r²SCAN": [3.091, 5.022], "PBEsol": [3.088, 5.022], "LDA": [3.06, 4.981], "HSE06": [3.09, 5.012]}, "what_explains_them_in_r²SCAN+rVV10": {"c_over_a": 1.625, "mean_u": 0.3766, "least_and_most_buckling_of_a_column_A": [0.52, 0.78], "volume_per_cation_site_A3": 20.65, "density_g_per_cm3": 5.362, "by_element": {"Ga": {"coordination": 3.9, "bond_A": 1.93, "bader_charge_e": 1.67, "born_charge_11_33_e": [2.62, 2.76], "shift_against_N_pm_per_MV_per_cm": 0.25, "shift_against_N_pm_per_percent_of_strain": 0.89}, "Be": {"coordination": 3.6, "bond_A": 1.774, "bader_charge_e": 1.73, "born_charge_11_33_e": [1.84, 1.91], "shift_against_N_pm_per_MV_per_cm": 0.29, "shift_against_N_pm_per_percent_of_strain": -0.18}, "Si": {"coordination": 3.9, "bond_A": 1.766, "bader_charge_e": 3.15, "born_charge_11_33_e": [3.15, 3.29], "shift_against_N_pm_per_MV_per_cm": 0.16, "shift_against_N_pm_per_percent_of_strain": 0.41}, "N": {"coordination": 3.7, "bond_A": 1.863, "bader_charge_e": -1.92, "born_charge_11_33_e": [-2.58, -2.7]}}, "largest_shear_stress_that_the_held_shape_leaves_GPa": 0.4, "effective_polar_frequency_11_33_per_cm": [569, 557], "ions'_part_of_the_permittivity_33": {"linear": 5.61, "between fields of ±1 MV/cm": 5.61}, "with_the_ions_clamped": {"e33_C_per_m2": -0.79, "C33_GPa": 511}, "ions'_part_of_e33_C_per_m2": {"linear": 1.43, "between strains of ±0.5%": 1.42}}}}, "changes": {"from": "GaN, stress-free", "the wurtzite phase's static permittivity along c": {"r²SCAN+rVV10": 0.29, "r²SCAN": 0.3, "PBEsol": 0.2, "LDA": 0.26, "HSE06": 0.4, "methods_agree_on_the_sign": "yes"}, "the wurtzite phase's e33, in C/m²": {"r²SCAN+rVV10": -0.15, "r²SCAN": -0.17, "PBEsol": -0.09, "LDA": -0.08, "HSE06": -0.15, "methods_agree_on_the_sign": "yes"}, "the wurtzite phase's d33 with its plane clamped, in pm/V": {"r²SCAN+rVV10": -0.42, "r²SCAN": -0.44, "PBEsol": -0.28, "LDA": -0.24, "HSE06": -0.41, "methods_agree_on_the_sign": "yes"}, "the wurtzite phase's thickness coupling kt², in %": {"r²SCAN+rVV10": -0.6, "r²SCAN": -0.6, "PBEsol": -0.4, "LDA": -0.4, "HSE06": -0.6, "methods_agree_on_the_sign": "yes"}, "the wurtzite phase's C33, in GPa": {"r²SCAN+rVV10": 11, "r²SCAN": 9, "PBEsol": 12, "LDA": 12, "HSE06": 7, "methods_agree_on_the_sign": "yes"}}, "r²SCAN+rVV10_structure_of_the_wurtzite_phase": {"cell_A": [[9.252, 0.0, 0.0], [0.0, 10.683, 0.0], [0.0, 0.0, 10.026]], "fractional_positions": {"Ga": "0.9960 0.9874 0.9990; 0.1745 0.2452 0.0012; 0.0068 0.1717 0.2504; 0.0048 0.9956 0.5035; 0.1773 0.2445 0.5055; 0.0076 0.1641 0.7512; 0.1762 0.4161 0.7459; 0.9977 0.6675 0.2410; 0.1747 0.9193 0.2502; 0.0095 0.5004 0.4959; 0.0061 0.6673 0.7520; 0.1808 0.9184 0.7472; 0.3313 0.1648 0.2480; 0.4924 0.4164 0.2484; 0.4900 0.2450 0.5124; 0.3332 0.5014 0.9941; 0.4973 0.7592 0.9908; 0.4962 0.9229 0.2487; 0.4960 0.7575 0.5053; 0.4907 0.9242 0.7563; 0.8329 0.2475 0.9986; 0.6625 0.1673 0.2448; 0.6598 0.0021 0.5018; 0.8340 0.2481 0.5014; 0.6552 0.1699 0.7536; 0.8322 0.4179 0.7488; 0.6654 0.5015 0.9951; 0.8270 0.9188 0.2454; 0.6620 0.4988 0.5046; 0.8344 0.7528 0.5018; 0.6580 0.6644 0.7537; 0.8272 0.9146 0.7632", "Be": "0.1753 0.4129 0.2532; 0.3482 0.0041 0.0006; 0.3395 0.0029 0.5080; 0.3378 0.1673 0.7498; 0.4975 0.4118 0.7434; 0.3364 0.6651 0.7386; 0.6594 0.9950 0.0033; 0.8063 0.7611 0.0076", "Si": "0.0043 0.5010 0.0025; 0.1744 0.7466 0.9922; 0.1693 0.7514 0.5003; 0.4960 0.2458 0.9911; 0.3319 0.6592 0.2473; 0.3308 0.4984 0.5033; 0.8371 0.4194 0.2481; 0.6658 0.6649 0.2507", "N": "0.0017 0.9988 0.1920; 0.1701 0.2652 0.1929; 0.0038 0.1661 0.4411; 0.1823 0.4209 0.4326; 0.0002 0.9933 0.6942; 0.1795 0.2462 0.6962; 0.0017 0.1612 0.9439; 0.1553 0.4217 0.9421; 0.9940 0.4932 0.1826; 0.1824 0.7407 0.1764; 0.0141 0.6746 0.4352; 0.1775 0.9033 0.4431; 0.0020 0.4995 0.6850; 0.1776 0.7431 0.6729; 0.0163 0.6595 0.9523; 0.1716 0.9002 0.9425; 0.3325 0.0004 0.1724; 0.4980 0.2552 0.1708; 0.3351 0.1524 0.4368; 0.4852 0.4239 0.4395; 0.3346 0.0147 0.6805; 0.4875 0.2586 0.6987; 0.3454 0.1640 0.9376; 0.4988 0.4060 0.9359; 0.3232 0.5072 0.1917; 0.4970 0.7304 0.1992; 0.3199 0.6597 0.4290; 0.4878 0.9212 0.4392; 0.3411 0.5074 0.6759; 0.4877 0.7473 0.6928; 0.3252 0.6700 0.9276; 0.4992 0.9289 0.9487; 0.6636 0.0019 0.1782; 0.8323 0.2661 0.1931; 0.6625 0.1731 0.4358; 0.8368 0.4217 0.4230; 0.6655 0.0012 0.6909; 0.8338 0.2491 0.6920; 0.6563 0.1690 0.9482; 0.8483 0.4259 0.9443; 0.6774 0.5045 0.1984; 0.8157 0.7428 0.1859; 0.6649 0.6666 0.4259; 0.8313 0.9182 0.4370; 0.6556 0.4929 0.6933; 0.8323 0.7451 0.6907; 0.6705 0.6709 0.9458; 0.8175 0.9090 0.9531"}}, "run_times": ["one phase's search with PET-MAD, and its r²SCAN+rVV10 relaxations in our DFT code, 2 runs (96 atoms): 162 to 198 s each on 8 vCPUs (Intel Xeon).", "r²SCAN+rVV10 relaxations and responses to fields and strains, for 1 phase, in our DFT code (96 atoms): 1,727 s on 16 vCPUs (AMD EPYC).", "the phases relaxed again in r²SCAN, in our DFT code, with steps from PET-MAD (96 atoms): 114 s on 8 vCPUs (Intel Xeon).", "r²SCAN relaxations and responses to fields and strains, for 1 phase, in our DFT code (96 atoms): 4,633 s on 16 vCPUs (Intel Xeon).", "the phases relaxed again in PBEsol, in our DFT code, with steps from PET-MAD (96 atoms): 43 s on 8 vCPUs (Intel Xeon).", "PBEsol relaxations and responses to fields and strains, for 1 phase, in our DFT code (96 atoms): 1,727 s on 16 vCPUs (Intel Xeon).", "the phases relaxed again in LDA, in our DFT code, with steps from PET-MAD (96 atoms): 39 s on 8 vCPUs (AMD EPYC).", "LDA relaxations and responses to fields and strains, for 1 phase, in our DFT code (96 atoms): 1,666 s on 16 vCPUs (AMD EPYC).", "HSE06 relaxations and responses to fields and strains, for 1 phase, in our DFT code (96 atoms): 8,059 s on 16 vCPUs (AMD EPYC 9R45)."]}